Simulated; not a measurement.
{"formula": "CaNiZnSi2", "space_group": "I-4m2", "property": "plasma frequency and Fermi velocity", "method": {"name": "r²SCAN", "program": "The DFT code and BoltzTraP2 26.3.1", "known_error": "In our tests on 28 metals, its plasma frequencies missed the measured ones by 13% in the median and were mostly too high, most of all in the magnets Fe and FeSn, at 1.7 and 2.6 times the measured."}, "notes": ["BoltzTraP2 interpolated the bands from 264 irreducible k-points. The sums over the Fermi surface are at 300 K, without spin–orbit coupling. The plasma frequency is Drude's, unscreened. All electrons are taken to have one mean free path λ, which isn't calculated. Correlations that make electrons heavier are left out."], "structure": {"cell": {"a": 4.008, "c": 10.046}, "sites": [["Ca", "2a", 0, 0, 0], ["Ni", "2c", 0, 0.5, 0.25], ["Zn", "2d", 0, 0.5, 0.75], ["Si", "4e", 0, 0, 0.3814]], "relaxed_in": "r²SCAN", "starting_structure": "a calculated one from the Open Quantum Materials Database"}, "values": {"plasma_frequency_eV": 4.91, "rms_fermi_velocity_1e5_m_per_s": 6.64, "resistivity_times_mean_free_path_1e-16_ohm_m2": 14.0, "lowest_plasma_frequency_eV": 4.8, "highest_plasma_frequency_eV": 5.11, "resistivity_times_mean_free_path_along_best_axis_1e-16_ohm_m2": 12.7, "resistivity_times_mean_free_path_along_worst_axis_1e-16_ohm_m2": 14.8}, "ground_state": {"method": "r²SCAN", "program": "dft", "energy_above_hull_meV_per_atom": 31, "magnetic_order": "none"}, "notes_on_the_results": {"notes": ["The plasma frequency is 4.80 eV in the ab plane and 5.11 along c, with a root mean square of 4.91. On their own k-mesh, these sums have 0.34 states per eV and atom at the Fermi level.", "The resistivity times λ is 14.8 × 10⁻¹⁶ Ω m² in the ab plane and 12.7 along c, with a harmonic mean of 14.0."]}, "run_times": {"this_property": ["r²SCAN single point with band energies, 3 runs (5 atoms, 576 k-points): from 17 s (bands at 89 k-points) to 29 s (bands at 264 k-points) on 4 vCPUs, summing to 65 s.", "BoltzTraP2, band interpolation and Boltzmann transport, 2 runs (5 atoms, 3 bands): 7 s (89 irreducible k-points) and 7 s (264 irreducible k-points) on 4 vCPUs (AMD EPYC).", "Together these used 5.3 vCPU-minutes."]}}